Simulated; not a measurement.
{"formula": "Ba2InZrO6", "space_group": "Fm-3m", "property": "plasma frequency and Fermi velocity", "method": {"name": "r²SCAN", "program": "The DFT code and BoltzTraP2 26.3.1", "known_error": "In our tests on 28 metals, its plasma frequencies missed the measured ones by 13% in the median and were mostly too high, most of all in the magnets Fe and FeSn, at 1.7 and 2.6 times the measured."}, "notes": ["BoltzTraP2 interpolated the bands from 816 irreducible k-points. The sums over the Fermi surface are at 300 K, without spin–orbit coupling. The plasma frequency is Drude's, unscreened. All electrons are taken to have one mean free path λ, which isn't calculated. Correlations that make electrons heavier are left out.", "These are the figures of the magnetic order that is given, and can change much with that order.", "The remaining notes are on the crystal's structure and ground state.", "r²SCAN can give a metal moments that are too large, or that the real one lacks, and can choose the wrong order."], "caution": "The crystal's structure or ground state is in some doubt; see the notes after the results.", "structure": {"cell": {"a": 8.451}, "sites": [["Ba", "8c", 0.25, 0.25, 0.25], ["In", "4a", 0, 0, 0], ["Zr", "4b", 0.5, 0.5, 0.5], ["O", "24e", 0.2538, 0, 0]], "relaxed_in": "r²SCAN", "starting_structure": "a calculated one from the Materials Project"}, "values": {"plasma_frequency_eV": 2.09, "rms_fermi_velocity_1e5_m_per_s": 2.12, "resistivity_times_mean_free_path_1e-16_ohm_m2": 25.1, "spin_polarisation_of_current_percent": -100}, "ground_state": {"method": "r²SCAN", "program": "dft", "energy_above_hull_meV_per_atom": 67, "magnetic_order": "ferromagnetic"}, "notes_on_the_results": {"notes": ["The mean plasma frequency is 0.03 eV for the majority spin and 2.09 eV for the minority spin, which add in squares. In these sums the two spins have 0.00 and 0.56 states per eV and atom. With one relaxation time, the current's spin polarisation is 100%, in favour of the minority spin.", "The remaining notes are on the crystal's structure and ground state.", "The crystal's carriers and moments are those of holes in its anions' p bands. A functional without exact exchange spreads such holes too far, and so can a hybrid on the same symmetric structure. A real crystal would probably trap them, on single anions or in bonds between two, and not be a magnetic metal."]}, "run_times": {"this_property": ["r²SCAN single point with band energies, 9 runs (10 atoms, 9×9×9 k-mesh, spin-polarised): from 8 s (bands at 29 k-points) to 29 s (bands at 816 k-points) on 16 vCPUs (AMD EPYC), summing to 2.5 min.", "BoltzTraP2, band interpolation and Boltzmann transport, 5 runs (10 atoms, 11 bands): from 4 s (29 irreducible k-points) to 17 s (816 irreducible k-points) on 4 vCPUs (AMD EPYC), summing to 38 s.", "Together these used 43 vCPU-minutes."]}}